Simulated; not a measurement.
{"formula": "C20H16CoN6O10", "space_group": "P-1", "property": "orbital make-up of the electronic states", "method": {"name": "r²SCAN+rVV10, with Löwdin's projections of the states", "program": "our DFT code", "known_error": "In our tests on 61 crystals, our DFT code and VASP agreed within 0.05 eV on a centre and 1 point on a share nine times in ten, but another choice of orbitals often changes a share by 10 to 60% of itself, and typically moves a centre by 0.1 eV, or by 0.3 for an early metal's d and 0.7 for a metal's p."}, "notes": ["Our DFT code projects the states on free atoms' orbitals, made orthogonal by Löwdin's method, and our own script averages over energy, so counts and shares are approximate.", "A shell's centre is the mean energy of the middle 80% of its filled states, over all its element's atoms, and its marks are the means around their 10% and 90% points. Its count includes its share of the bonds, so a formally empty shell has one too.", "Energies are from the valence-band top, and states are counted down to −12 eV. A shell may have gaps between its marks, so its centre is a mean and needn't be a level. Weight in a distant band can pull a mark far out, and the centre too.", "The shares of the highest filled and the lowest empty state are means over any states that are degenerate with them. Those within 0.3 eV can differ, since a flatter band nearby can outweigh that state.", "The rest of the states lies in shells that aren't named, such as most elements' outer s, or in no orbital, as between the atoms. Most metals' empty p shells aren't projected on, so their neighbours' counts and shares take in part of that weight.", "The remaining notes are on the crystal's structure and ground state.", "Without a U, the gap in r²SCAN+rVV10 of a compound with moments on an open d shell can be several times too narrow.", "r²SCAN+rVV10 can choose the wrong magnetic order, or give one to a crystal that really has none."], "caution": "Some of these results are doubtful; see the notes after them.", "structure": {"cell": {"a": 6.735, "b": 8.349, "c": 9.227, "alpha": 83.38, "beta": 85.76, "gamma": 71.95}, "sites": [["Co", "1a", 0, 0, 0], ["C", "2i", 0.1707, 0.6353, 0.0169], ["C", "2i", 0.1802, 0.3123, 0.537], ["C", "2i", 0.191, 0.2945, 0.3887], ["C", "2i", 0.2032, 0.1713, 0.6369], ["C", "2i", 0.2303, 0.0157, 0.5844], ["C", "2i", 0.237, 0.6864, 0.8698], ["C", "2i", 0.2401, 0.0088, 0.4332], ["C", "2i", 0.2501, 0.8639, 0.6833], ["C", "2i", 0.3443, 0.5914, 0.7594], ["C", "2i", 0.4653, 0.4101, 0.7574], ["O", "2i", 0.0637, 0.7459, 0.0933], ["O", "2i", 0.2227, 0.4753, 0.0634], ["O", "2i", 0.2687, 0.0107, 0.0782], ["O", "2i", 0.4474, 0.3131, 0.8721], ["O", "2i", 0.4221, 0.6332, 0.3526], ["N", "2i", 0.1813, 0.8552, 0.8226], ["N", "2i", 0.2234, 0.1443, 0.3377], ["N", "2i", 0.3469, 0.7062, 0.6428], ["H", "2i", 0.158, 0.4357, 0.5728], ["H", "2i", 0.1778, 0.4016, 0.3075], ["H", "2i", 0.2014, 0.1812, 0.7527], ["H", "2i", 0.2624, 0.8903, 0.3867], ["H", "2i", 0.254, 0.0744, 0.1657], ["H", "2i", 0.3163, 0.4005, 0.983], ["H", "2i", 0.378, 0.9021, 0.0971], ["H", "2i", 0.4082, 0.6741, 0.5409]], "relaxed_in": "r²SCAN+rVV10", "starting_structure": "a measured one from the Crystallography Open Database"}, "values": {"filled_shells": {"Co 3d": {"electrons_per_atom": 7.2, "centre_eV": -1.75, "lower_mark_eV": -5.0, "upper_mark_eV": -0.1}, "C 2p": {"electrons_per_atom": 2.4, "centre_eV": -6.15, "lower_mark_eV": -10.4, "upper_mark_eV": -2.1}, "O 2p": {"electrons_per_atom": 4.7, "centre_eV": -4.78, "lower_mark_eV": -9.0, "upper_mark_eV": -2.1}, "N 2p": {"electrons_per_atom": 3.4, "centre_eV": -5.55, "lower_mark_eV": -10.3, "upper_mark_eV": -2.2}, "H 1s": {"electrons_per_atom": 0.5, "centre_eV": -7.57, "lower_mark_eV": -11.3, "upper_mark_eV": -4.2}}, "shares_within_0.3_eV_of_the_valence_band_top_percent": {"Co 3d": 93, "C 2p": 3, "O 2p": 2, "the rest": 1}, "shares_within_0.3_eV_of_the_conduction_band_bottom_percent": {"C 2p": 40, "Co 3d": 30, "O 2p": 18, "N 2p": 9, "the rest": 3}, "shares_of_the_highest_filled_state_percent": {"Co 3d": 90, "C 2p": 5, "O 2p": 3, "N 2p": 1, "the rest": 1}, "shares_of_the_lowest_empty_state_percent": {"Co 3d": 70, "C 2p": 17, "O 2p": 7, "N 2p": 5, "the rest": 1}, "other_spins_edge_below_the_valence_band_top_eV": 0.58, "other_spins_edge_above_the_conduction_band_bottom_eV": 0.14, "top_and_bottom_have_opposite_spins": false}, "ground_state": {"method": "r²SCAN+rVV10", "program": "our DFT code", "energy_above_hull_meV_per_atom": 165, "magnetic_order": "ferromagnetic", "kind_of_order_is_decided_in_this_method": false}, "notes_on_the_results": {"notes": ["What a shell has below the lowest energy that is counted, as in the 2s bands of N, O and F, is left out, so its count can be short. That limit may run through a band here, so the marks and centres of C 2p, N 2p and H 1s may depend on it.", "The remaining notes are on the crystal's structure and ground state.", "Its volume ends 8% smaller than in the measured structure from which it began. The calculation leaves out thermal and zero-point expansion.", "The magnetic order is undecided, since the lowest states are too close to rank with confidence."]}, "run_times": {"this_property": ["Our DFT code, r²SCAN+rVV10 single point with density of states (53 atoms, 48 k-points, 378-point k-mesh for the density of states, spin-polarised): 5.1 min on 16 vCPUs (AMD EPYC)."]}}